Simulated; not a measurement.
{"formula": "MgHf(SO4)3", "space_group": "R3c", "property": "dielectric response", "method": {"name": "r²SCAN perturbation theory, at 0 K", "program": "dft"}, "notes": ["The indices and the reflectance, at normal incidence, hold well below the gap and above the vibrations, and the polarisability is by Clausius and Mossotti's relation. A single permittivity is a mean over directions, and the single index and the reflectance follow from the mean electronic permittivity. The principal indices are listed lowest first, and the birefringence is their spread.", "Tensors have x along a and y in the plane of a and b, and a Born tensor is that of the atom at its site's listed position, with a row for each direction of the field. An element's sites are numbered in the structure's order.", "The listed frequencies are harmonic, at Γ and transverse, with each degenerate set given once, and a negative one is imaginary. Stability away from Γ wasn't calculated.", "The values leave out spin–orbit coupling.", "The remaining notes are on the crystal's structure and ground state.", "The gap in r²SCAN is typically 20 to 30% too narrow, by our tests."], "values": {"static_permittivity": null, "electronic_permittivity": 2.48, "ionic_permittivity": null, "refractive_index": 1.57, "principal_refractive_indices": [1.563, 1.58, 1.58], "birefringence": 0.017, "reflectance_below_the_gap": 0.05, "electronic_polarisability_Å3_per_formula_unit": 19.4, "static_permittivity_tensor": null, "electronic_permittivity_tensor": [[2.5, 0, 0], [0, 2.5, 0], [0, 0, 2.44]], "born_charges_e": [{"site": "Mg", "mean": 2.46, "tensor": [[2.5, -0.16, 0], [0.16, 2.5, 0], [0, 0, 2.39]]}, {"site": "Hf", "mean": 5.67, "tensor": [[5.7, -0.03, 0], [0.03, 5.7, 0], [0, 0, 5.59]]}, {"site": "S", "mean": 4.04, "tensor": [[4.37, -0.47, 0.65], [-0.35, 3.88, -0.48], [1.12, -0.16, 3.88]]}, {"site": "O1", "mean": -2.02, "tensor": [[-1.26, 0.91, 0.36], [1.07, -3.37, -1.04], [0.6, -1.32, -1.44]]}, {"site": "O2", "mean": -1.37, "tensor": [[-1.21, 0.4, 0.36], [0.27, -1.25, -0.4], [0.21, -0.46, -1.64]]}, {"site": "O3", "mean": -1.94, "tensor": [[-1.29, -0.59, -0.73], [-0.78, -2.11, -1.48], [-0.75, -1.26, -2.41]]}, {"site": "O4", "mean": -1.43, "tensor": [[-1.15, -0.48, -0.26], [-0.43, -2.07, -0.33], [-0.33, -0.41, -1.05]]}], "infrared_active_frequencies_cm-1": [19, 78, 98, 99, 111, 116, 118, 124, 142, 146, 158, 171, 190, 197, 197, 207, 276, 278, 288, 315, 335, 341, 418, 436, 441, 443, 450, 455, 577, 589, 596, 614, 624, 624, 656, 656, 670, 970, 972, 973, 1031, 1055, 1100, 1181, 1197, 1268, 1270, 1301, 1304], "permittivity_that_each_adds": null, "other_optical_frequencies_cm-1": [-34, 113, 136, 172, 196, 234, 307, 330, 445, 451, 592, 627, 674, 1047, 1201, 1207, 1381], "highest_polar_longitudinal_frequency_cm-1": 1344}, "structure": {"cell": {"a": 8.717, "c": 22.46}, "sites": [["Mg", "6a", 0, 0, -0.0011], ["Hf", "6a", 0, 0, 0.2108], ["S", "18b", 0.0083, 0.2911, 0.1027], ["O", "18b", 0.0287, 0.206, 0.7625], ["O", "18b", 0.031, 0.2067, 0.0508], ["O", "18b", 0.1567, 0.4627, 0.8233], ["O", "18b", 0.1581, 0.4649, 0.1128]], "relaxed_in": "r²SCAN", "starting_structure": "a calculated one from the Materials Project"}, "ground_state": {"method": "r²SCAN", "program": "dft", "energy_above_hull_meV_per_atom": 0, "magnetic_order": "none"}, "notes_on_the_results": {"notes": ["The static permittivity is too unsure to count as a result. A vibration at Γ is imaginary, at 34i cm⁻¹, so in r²SCAN the crystal would distort, unless zero-point motion or heat holds it. The ions' response holds only at a minimum. Moving the atoms along the vibration at 34i cm⁻¹ would lower the space group to R3. As calculated, the static permittivity would be 6.82 in the plane of a and b and 6.58 along c, with a mean of 6.74.", "The lowest optical vibration's kinetic energy is 99% O, and the highest one's 58% O and 42% S.", "By site, the lowest vibration's kinetic energy is 35% O4, 31% O1, 18% O2 and 14% O3."], "on_the_method": {"known_error": "In our tests against measurements, in r²SCAN, electronic permittivities under 5, in transition metals' compounds, were typically 10% off (4 crystals)."}}, "run_times": {"this_property": ["r²SCAN DFPT Γ-point phonons, permittivity and Born charges with their ground state (34 atoms, 25 k-points, further k-points of its own for the field's response): 2.4 min on 16 vCPUs (Intel Xeon)."]}}